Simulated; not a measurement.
{"formula": "Cs2NaFeCl6", "space_group": "Fm-3m", "property": "electronic permittivity and Born charges", "method": {"name": "HSE06 perturbation theory, with the ions held, on the structure from r²SCAN+U+rVV10 (U = 2.5 eV on Fe), in its magnetic order and averaged over that order's domains", "program": "dft", "known_error": "In our tests of HSE06 on 15 magnetic insulators, beside four in which it gave no value or didn't finish, the electronic permittivity was typically 6% from the measured one, and no crystal's mean error was much over 10%, except in two compounds of Eu, whose values were 20 and 51% too high."}, "notes": ["The indices and the reflectance, at normal incidence, hold well below the gap and above the vibrations, and the polarisability is by Clausius and Mossotti's relation.", "Tensors have x along a and y in the plane of a and b, and a Born tensor is that of the atom at its site's listed position, with a row for each direction of the field.", "The structure's stability wasn't tested in HSE06.", "The remaining notes are on the crystal's structure and ground state.", "In our tests on five chlorides and bromides, the gap in r²SCAN with a U was up to 1.5 eV too narrow.", "r²SCAN+U+rVV10 can choose the wrong magnetic order, or give one to a crystal that really has none."], "values": {"electronic_permittivity": 3.02, "refractive_index": 1.74, "principal_refractive_indices": [1.739, 1.739, 1.739], "birefringence": 0.0, "reflectance_below_the_gap": 0.073, "electronic_polarisability_Å3_per_formula_unit": 26.0, "electronic_permittivity_tensor": [[3.02, 0, 0], [0, 3.02, 0], [0, 0, 3.02]], "born_charges_e": [{"site": "Cs", "mean": 1.33}, {"site": "Na", "mean": 1.42}, {"site": "Fe", "mean": 3.22}, {"site": "Cl", "mean": -1.22, "tensor": [[-2.0, 0, 0], [0, -0.83, 0], [0, 0, -0.83]]}]}, "structure": {"cell": {"a": 10.265}, "sites": [["Cs", "8c", 0.25, 0.25, 0.25], ["Na", "4a", 0, 0, 0], ["Fe", "4b", 0.5, 0.5, 0.5], ["Cl", "24e", 0.2664, 0, 0]], "relaxed_in": "r²SCAN+U+rVV10 (U = 2.5 eV on Fe)", "starting_structure": "a measured one from the Crystallography Open Database"}, "ground_state": {"method": "r²SCAN+U+rVV10", "program": "dft", "energy_above_hull_meV_per_atom": 0, "magnetic_order": "antiferromagnetic"}, "run_times": {"this_property": ["HSE06 single point (20 atoms, 8 k-points, spin-polarised): 26 s on 16 vCPUs (Intel Xeon).", "HSE06 DFPT permittivity and Born charges with their ground state (20 atoms, 8 k-points, spin-polarised): 6.8 min on 32 vCPUs (AMD EPYC).", "Together these used 3.8 vCPU-hours."]}}